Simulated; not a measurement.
{"material": "amorphous Hf₀.₆Pr₀.₄O₁.₃₁N₀.₃₃ on monolayer MoSe₂", "family": "amorphous insulators on monolayer channels", "design": {"channel": "MoSe2", "host": "Hf", "guest": "Pr", "share": 0.4, "nitrogen": 0.2}, "what": "one periodic stack of amorphous Hf₀.₆Pr₀.₄O₁.₃₁N₀.₃₃ and monolayer MoSe₂, with two interfaces", "formula": "Hf27Mo12Pr18H8N16O61Se24", "method": "A stack is periodic, with one perfect trigonal prismatic sheet of 12 formula units between the two faces of a film of the insulator. The film was melted and quenched alone by the learned potential PET-MAD, with every mass set to 25 u, and four hydrogens on each face, which extra anions balance (two H₂O in an oxide). Restraints kept it within 21 Å, the anions apart, and each hydrogen on an anion near its face. That potential, with D3's dispersion, laid the sheet on the film and set the stack's height. Then r²SCAN+rVV10 relaxed its atoms for up to about eight steps at Γ, and r²SCAN at one other k-point lined up the sheet and the film's middle by the potentials at their atoms. The insulator's edges are medians over 6 cells of the glass alone, which PET-MAD quenched and r²SCAN relaxed. They are from PBE0 with 1/ε∞ of exact exchange, in one snapshot of PET-MAD's zero-point and 300 K vibrations. The sheet is cut from the 2H crystal, as r²SCAN+rVV10 relaxes that. Its edges are the free sheet's in HSE06, each moved as spin–orbit coupling moves r²SCAN's. The code is our DFT code, but for the crystal, the spin–orbit shifts and the glass's ε∞, which are VASP's.", "check_against_measurements": {"summary": "This method failed its check, against 20 barriers for holes by photoemission on MoS₂ and WS₂ of one or more layers. A change of insulator was 1.31 eV off (root mean square), where 0.5 was allowed and predicting no change gives 1.28. The values were 1.0 eV off, and the worst, one each of TiO₂ and ZnO, 2.5 eV. Three changes of channel on silica were 0.95 eV off, against 0.57. Six conduction edges by internal photoemission were from 0.4 eV too low to 1.4 eV too high. These figures are from before hydrogen was tethered to the anions in the melt. The channel's gap, which the barrier for electrons subtracts, is unchecked, as are the density, the permittivity and the bonds.", "properties": {}}, "known_limit": "Where our DFT code holds a lanthanide's 4f shell in the core, it uses pslibrary's PAW files with an added f projector. That projector was set by agreement with VASP, so a repeat in VASP isn't wholly independent.", "caveats": ["The barriers rest on the dipoles of the film's faces, which the potential and the assumed amount of hydrogen set, and the standard errors leave that out. The potential feels no long-range field, and nothing keeps a film unpolarised. So a stack's barriers are for the film's middle, between faces whose own can differ by 2 eV. An insulator that is grown on a sheet may meet it quite differently, and its screening of the sheet's gap isn't included.", "A stack has a gap if r²SCAN gives it over 0.3 eV at its one k-point. The others are averaged in, and the mean is unsound if they are the majority.", "The learned potential treated Pr as La. DFT has Pr with its 4f shell in the core, so the edges leave out any 4f levels.", "By our own rule, a cell is partly crystallised if its cations' strongest Bragg peak is over half a perfect crystal's. Glassy ones have 0.15 to 0.4 of it, and some lie between.", "The hybrid's gaps of these glasses can miss those of real films by about 2 eV either way. Silica's is 9.9 eV against a measured 8.9 (Afanas'ev and Stesmans, 2000).", "The quick quench leaves defects in some films, such as molecules of water, or silicon with under four anions."], "this_stack": {"electron_barrier_ev": 2.68, "hole_barrier_ev": -0.087, "r2scan_gap_at_one_k_point_ev": 0.967}, "mean_of_all_stacks": {"electron_barrier_ev": 2.563, "hole_barrier_ev": 0.029, "percent_with_a_gap": 93.75}, "partly_crystallised": false, "strongest_bragg_peak_of_the_cations": 0.33, "closest_pair_across_without_hydrogen": {"atoms": "Se–O", "angstrom": 3.05}, "hydrogens_on_no_anion": 0, "oxygens_with_two_or_more_hydrogens": 0, "quench_ps": 14.4, "structure_from_learned_potential": {"lattice_angstrom": [[11.46, 0.0, 0.0], [-5.73, 9.924, 0.0], [0.0, 0.0, 24.822]], "sites_fractional": [["Mo", 0.1813, 0.6758, 0.0635], ["Se", 0.8487, 0.3416, 0.9961], ["Se", 0.8468, 0.341, 0.1303], ["Mo", 0.3462, 0.0056, 0.0626], ["Se", 0.0138, 0.6732, 0.996], ["Se", 0.0127, 0.675, 0.129], ["Mo", 0.1804, 0.1747, 0.0626], ["Se", 0.845, 0.8402, 0.9955], ["Se", 0.8475, 0.8413, 0.1296], ["Mo", 0.3481, 0.5084, 0.064], ["Se", 0.013, 0.1745, 0.9968], ["Se", 0.0141, 0.1735, 0.13], ["Mo", 0.5132, 0.8427, 0.0638], ["Se", 0.1813, 0.5088, 0.9977], ["Se", 0.1814, 0.5084, 0.1301], ["Mo", 0.514, 0.3408, 0.0638], ["Se", 0.1801, 0.0073, 0.9958], ["Se", 0.1773, 0.0056, 0.1276], ["Mo", 0.6806, 0.6751, 0.0637], ["Se", 0.3494, 0.3429, 0.9974], ["Se", 0.3464, 0.3401, 0.1299], ["Mo", 0.8467, 0.0072, 0.0629], ["Se", 0.5138, 0.6769, 0.9983], ["Se", 0.5144, 0.6757, 0.1307], ["Mo", 0.6826, 0.1744, 0.0627], ["Se", 0.3466, 0.8399, 0.9959], ["Se", 0.3465, 0.842, 0.1307], ["Mo", 0.8465, 0.5069, 0.0632], ["Se", 0.5143, 0.1739, 0.9974], ["Se", 0.5156, 0.1728, 0.1285], ["Mo", 0.0116, 0.8397, 0.0618], ["Se", 0.6785, 0.5073, 0.9973], ["Se", 0.6804, 0.5076, 0.1303], ["Mo", 0.0138, 0.3406, 0.0638], ["Se", 0.6801, 0.0074, 0.9958], ["Se", 0.6817, 0.0086, 0.1292], ["O", 0.1744, 0.7488, 0.8511], ["O", 0.0789, 0.1517, 0.4356], ["O", 0.7823, 0.8285, 0.5813], ["O", 0.7668, 0.6228, 0.3894], ["N", 0.8873, 0.1871, 0.3893], ["O", 0.9691, 0.8879, 0.4323], ["N", 0.4, 0.7815, 0.5715], ["Pr", 0.6596, 0.0859, 0.4286], ["O", 0.1828, 0.6684, 0.4714], ["Hf", 0.2191, 0.2039, 0.7307], ["Hf", 0.3051, 0.7361, 0.3964], ["O", 0.8928, 0.457, 0.4529], ["Pr", 0.7574, 0.2575, 0.5967], ["Hf", 0.8924, 0.8712, 0.5112], ["Pr", 0.3927, 0.5159, 0.493], ["O", 0.6636, 0.2497, 0.6802], ["O", 0.5176, 0.5039, 0.5714], ["Pr", 0.4549, 0.0969, 0.3139], ["Hf", 0.2851, 0.7761, 0.7829], ["O", 0.1227, 0.7541, 0.7439], ["N", 0.2908, 0.9794, 0.5202], ["O", 0.6266, 0.3734, 0.5027], ["Hf", 0.2378, 0.7757, 0.5417], ["Hf", 0.9766, 0.6238, 0.6265], ["Pr", 0.985, 0.574, 0.8135], ["Pr", 0.7154, 0.6672, 0.838], ["Hf", 0.3639, 0.352, 0.6177], ["O", 0.3441, 0.7126, 0.3119], ["O", 0.5748, 0.647, 0.7583], ["Pr", 0.7006, 0.6776, 0.6553], ["N", 0.3574, 0.1501, 0.2351], ["Pr", 0.616, 0.2688, 0.869], ["Pr", 0.628, 0.8981, 0.5464], ["O", 0.7413, 0.0543, 0.6063], ["O", 0.4002, 0.1985, 0.7292], ["Hf", 0.0963, 0.3271, 0.391], ["O", 0.4015, 0.201, 0.5924], ["O", 0.6776, 0.2209, 0.352], ["Hf", 0.3839, 0.3703, 0.8588], ["N", 0.199, 0.3433, 0.886], ["O", 0.3046, 0.2574, 0.5022], ["Pr", 0.8416, 0.2517, 0.736], ["O", 0.2231, 0.3787, 0.5772], ["O", 0.5953, 0.8089, 0.6604], ["O", 0.0579, 0.5423, 0.2481], ["O", 0.9423, 0.7697, 0.659], ["N", 0.4792, 0.9221, 0.378], ["Hf", 0.5471, 0.8402, 0.3229], ["O", 0.1933, 0.8261, 0.3921], ["O", 0.5789, 0.4277, 0.8283], ["O", 0.4474, 0.6913, 0.4314], ["Pr", 0.2129, 0.9738, 0.8532], ["O", 0.4868, 0.4695, 0.6765], ["N", 0.8448, 0.895, 0.7237], ["Hf", 0.2066, 0.0176, 0.5883], ["O", 0.96, 0.0445, 0.3178], ["O", 0.2482, 0.0725, 0.3371], ["Hf", 0.6388, 0.6886, 0.4076], ["O", 0.9405, 0.3566, 0.8214], ["O", 0.3871, 0.2014, 0.8779], ["O", 0.1861, 0.1362, 0.6504], ["Hf", 0.9433, 0.0044, 0.8008], ["N", 0.0833, 0.5609, 0.5738], ["O", 0.5195, 0.3436, 0.3216], ["O", 0.2828, 0.6039, 0.6684], ["Hf", 0.4366, 0.4535, 0.3318], ["N", 0.1624, 0.406, 0.4665], ["O", 0.8025, 0.9712, 0.4777], ["Pr", 0.6525, 0.3852, 0.4024], ["O", 0.47, 0.1651, 0.4324], ["O", 0.5565, 0.6573, 0.3294], ["Hf", 0.1169, 0.4415, 0.6343], ["N", 0.0289, 0.1909, 0.7642], ["Pr", 0.9229, 0.0407, 0.6394], ["O", 0.5011, 0.485, 0.4128], ["Hf", 0.4956, 0.0829, 0.7357], ["O", 0.4379, 0.7659, 0.7423], ["O", 0.1213, 0.0106, 0.7627], ["O", 0.9602, 0.2768, 0.537], ["O", 0.8248, 0.6125, 0.7549], ["O", 0.1485, 0.8209, 0.6036], ["O", 0.0647, 0.3254, 0.3025], ["O", 0.1608, 0.5313, 0.3685], ["O", 0.7047, 0.8843, 0.3781], ["N", 0.0516, 0.031, 0.5509], ["O", 0.0531, 0.0616, 0.8715], ["N", 0.3124, 0.3681, 0.7846], ["Hf", 0.1128, 0.2284, 0.5129], ["O", 0.9902, 0.4975, 0.6778], ["Hf", 0.6525, 0.8597, 0.7477], ["Hf", 0.9792, 0.8081, 0.7368], ["O", 0.6515, 0.2522, 0.7849], ["O", 0.3974, 0.9492, 0.6777], ["Pr", 0.8343, 0.1977, 0.299], ["O", 0.6018, 0.1151, 0.5235], ["N", 0.6155, 0.9956, 0.2699], ["O", 0.7425, 0.8994, 0.8218], ["O", 0.9497, 0.8211, 0.8216], ["O", 0.2359, 0.3701, 0.6826], ["N", 0.2158, 0.5545, 0.7842], ["Pr", 0.6113, 0.4042, 0.7319], ["O", 0.9555, 0.2615, 0.6515], ["Pr", 0.1721, 0.1746, 0.2811], ["Hf", 0.034, 0.4596, 0.5001], ["Hf", 0.4622, 0.1733, 0.5146], ["O", 0.2555, 0.3165, 0.3623], ["O", 0.4959, 0.5699, 0.8836], ["Pr", 0.223, 0.049, 0.4254], ["Hf", 0.1979, 0.5236, 0.2883], ["O", 0.6648, 0.6849, 0.4897], ["O", 0.6569, 0.035, 0.7385], ["Hf", 0.4172, 0.7969, 0.6537], ["Hf", 0.122, 0.3627, 0.8141], ["Hf", 0.9036, 0.0156, 0.3944], ["O", 0.9004, 0.6955, 0.5131], ["Pr", 0.9802, 0.6823, 0.4223], ["O", 0.8112, 0.5208, 0.8809], ["O", 0.3238, 0.4552, 0.2683], ["Hf", 0.7049, 0.5486, 0.5376], ["N", 0.7775, 0.523, 0.6079], ["Hf", 0.3613, 0.5444, 0.7359], ["N", 0.3917, 0.9766, 0.8015], ["H", 0.053, 0.5966, 0.2205], ["H", 0.6196, 0.9795, 0.2296], ["H", 0.4272, 0.2367, 0.2169], ["H", 0.3256, 0.0786, 0.2058], ["H", 0.1692, 0.3625, 0.9216], ["H", 0.855, 0.5494, 0.9156], ["H", 0.4482, 0.6085, 0.901], ["H", 0.0994, 0.1569, 0.883]]}, "structure_after_r2scan": {"lattice_angstrom": [[11.46, 0.0, 0.0], [-5.73, 9.924, 0.0], [0.0, 0.0, 24.822]], "sites_fractional": [["Mo", 0.1914, 0.6818, 0.0629], ["Se", 0.859, 0.348, 0.9953], ["Se", 0.859, 0.3483, 0.13], ["Mo", 0.357, 0.013, 0.0621], ["Se", 0.024, 0.6792, 0.9949], ["Se", 0.0235, 0.6822, 0.1287], ["Mo", 0.1919, 0.1814, 0.0616], ["Se", 0.855, 0.8466, 0.9944], ["Se", 0.8589, 0.848, 0.1295], ["Mo", 0.3586, 0.5144, 0.0627], ["Se", 0.0236, 0.1806, 0.9956], ["Se", 0.0258, 0.1809, 0.1295], ["Mo", 0.5238, 0.8494, 0.0637], ["Se", 0.1923, 0.5165, 0.9961], ["Se", 0.1928, 0.5147, 0.1294], ["Mo", 0.524, 0.3476, 0.063], ["Se", 0.1911, 0.0137, 0.9943], ["Se", 0.1873, 0.0117, 0.1274], ["Mo", 0.691, 0.6823, 0.0633], ["Se", 0.3596, 0.3487, 0.9955], ["Se", 0.3569, 0.3468, 0.1298], ["Mo", 0.8581, 0.0136, 0.0623], ["Se", 0.5249, 0.6846, 0.9973], ["Se", 0.5238, 0.6814, 0.1306], ["Mo", 0.6938, 0.1816, 0.0624], ["Se", 0.3579, 0.8472, 0.9955], ["Se", 0.3563, 0.8484, 0.1306], ["Mo", 0.8571, 0.5137, 0.0627], ["Se", 0.526, 0.181, 0.9961], ["Se", 0.5263, 0.1802, 0.1286], ["Mo", 0.022, 0.8463, 0.0606], ["Se", 0.6892, 0.5152, 0.9967], ["Se", 0.6907, 0.5144, 0.1301], ["Mo", 0.0253, 0.3483, 0.0628], ["Se", 0.6908, 0.0136, 0.9956], ["Se", 0.6936, 0.0158, 0.1295], ["O", 0.1747, 0.7446, 0.8534], ["O", 0.0764, 0.1553, 0.4353], ["O", 0.7809, 0.8223, 0.5832], ["O", 0.7641, 0.6288, 0.3912], ["N", 0.8836, 0.1869, 0.393], ["O", 0.9694, 0.8922, 0.4347], ["N", 0.3936, 0.7782, 0.5714], ["Pr", 0.6551, 0.0829, 0.4302], ["O", 0.1719, 0.6681, 0.4707], ["Hf", 0.2166, 0.1983, 0.7304], ["Hf", 0.2975, 0.7363, 0.3964], ["O", 0.8843, 0.4582, 0.4505], ["Pr", 0.7607, 0.2503, 0.5951], ["Hf", 0.8883, 0.8706, 0.5126], ["Pr", 0.3898, 0.5106, 0.4923], ["O", 0.6588, 0.2381, 0.6778], ["O", 0.5119, 0.5047, 0.572], ["Pr", 0.4524, 0.1015, 0.3201], ["Hf", 0.2857, 0.7711, 0.7851], ["O", 0.122, 0.7501, 0.7468], ["N", 0.2868, 0.9788, 0.519], ["O", 0.6219, 0.3745, 0.5036], ["Hf", 0.2319, 0.7738, 0.5417], ["Hf", 0.9694, 0.6191, 0.6256], ["Pr", 0.9844, 0.5701, 0.8126], ["Pr", 0.7114, 0.6551, 0.8314], ["Hf", 0.3615, 0.3513, 0.6177], ["O", 0.341, 0.7096, 0.3126], ["O", 0.5723, 0.6408, 0.7571], ["Pr", 0.699, 0.6766, 0.6584], ["N", 0.352, 0.1508, 0.2348], ["Pr", 0.6064, 0.2604, 0.8632], ["Pr", 0.6242, 0.887, 0.5496], ["O", 0.7403, 0.0478, 0.6082], ["O", 0.3985, 0.1937, 0.7295], ["Hf", 0.0912, 0.3311, 0.3913], ["O", 0.3967, 0.1998, 0.5911], ["O", 0.6766, 0.2258, 0.3553], ["Hf", 0.3822, 0.3655, 0.8571], ["N", 0.1998, 0.3433, 0.887], ["O", 0.2985, 0.2565, 0.5007], ["Pr", 0.8416, 0.243, 0.7343], ["O", 0.2206, 0.3785, 0.5764], ["O", 0.5871, 0.8008, 0.6595], ["O", 0.0876, 0.5609, 0.2358], ["O", 0.9411, 0.7659, 0.6601], ["N", 0.4731, 0.9236, 0.3769], ["Hf", 0.5409, 0.841, 0.323], ["O", 0.1905, 0.8305, 0.3922], ["O", 0.5697, 0.4163, 0.8228], ["O", 0.4442, 0.6949, 0.4321], ["Pr", 0.2067, 0.9679, 0.85], ["O", 0.486, 0.4645, 0.6768], ["N", 0.84, 0.8858, 0.7242], ["Hf", 0.2027, 0.0167, 0.5875], ["O", 0.953, 0.049, 0.3185], ["O", 0.2459, 0.0813, 0.3409], ["Hf", 0.6342, 0.6936, 0.4091], ["O", 0.937, 0.3515, 0.8191], ["O", 0.3789, 0.1948, 0.8785], ["O", 0.1801, 0.1286, 0.6511], ["Hf", 0.9377, 0.9964, 0.8014], ["N", 0.0785, 0.5599, 0.5731], ["O", 0.5203, 0.3483, 0.3222], ["O", 0.2769, 0.5968, 0.669], ["Hf", 0.4374, 0.457, 0.3325], ["N", 0.1577, 0.4093, 0.4665], ["O", 0.794, 0.9661, 0.4781], ["Pr", 0.6529, 0.3903, 0.4052], ["O", 0.4697, 0.166, 0.4332], ["O", 0.5544, 0.6598, 0.3299], ["Hf", 0.1134, 0.4386, 0.633], ["N", 0.0226, 0.1818, 0.7641], ["Pr", 0.9225, 0.0346, 0.6404], ["O", 0.4983, 0.4874, 0.4132], ["Hf", 0.4937, 0.0774, 0.7344], ["O", 0.4344, 0.7578, 0.7436], ["O", 0.118, 0.0048, 0.7636], ["O", 0.9552, 0.2803, 0.5366], ["O", 0.823, 0.6052, 0.755], ["O", 0.144, 0.8207, 0.603], ["O", 0.056, 0.3282, 0.3006], ["O", 0.1523, 0.5329, 0.3676], ["O", 0.7016, 0.8891, 0.3772], ["N", 0.0469, 0.0326, 0.5512], ["O", 0.0509, 0.0582, 0.8724], ["N", 0.3048, 0.3621, 0.7844], ["Hf", 0.1074, 0.2303, 0.5129], ["O", 0.983, 0.4917, 0.6763], ["Hf", 0.6468, 0.8534, 0.7482], ["Hf", 0.979, 0.803, 0.7372], ["O", 0.6558, 0.2474, 0.7806], ["O", 0.3882, 0.9379, 0.6797], ["Pr", 0.8254, 0.1851, 0.3035], ["O", 0.6018, 0.1127, 0.524], ["N", 0.6027, 0.9973, 0.2701], ["O", 0.7368, 0.8888, 0.822], ["O", 0.9483, 0.8146, 0.8224], ["O", 0.2345, 0.365, 0.6821], ["N", 0.2108, 0.5489, 0.7848], ["Pr", 0.6172, 0.3945, 0.7248], ["O", 0.956, 0.2574, 0.6507], ["Pr", 0.1717, 0.1803, 0.2848], ["Hf", 0.0273, 0.4621, 0.4983], ["Hf", 0.4633, 0.171, 0.5151], ["O", 0.2526, 0.3267, 0.3619], ["O", 0.5042, 0.5624, 0.8862], ["Pr", 0.219, 0.0535, 0.4302], ["Hf", 0.1972, 0.5227, 0.2877], ["O", 0.6576, 0.6849, 0.4914], ["O", 0.6538, 0.028, 0.7383], ["Hf", 0.4095, 0.7883, 0.6534], ["Hf", 0.1173, 0.3571, 0.8142], ["Hf", 0.901, 0.0158, 0.3958], ["O", 0.8959, 0.6943, 0.5151], ["Pr", 0.9774, 0.6887, 0.4249], ["O", 0.8013, 0.5063, 0.8783], ["O", 0.3204, 0.4512, 0.2674], ["Hf", 0.6985, 0.5482, 0.5398], ["N", 0.7669, 0.5168, 0.6106], ["Hf", 0.3581, 0.5373, 0.7358], ["N", 0.3941, 0.9748, 0.8025], ["H", 0.0826, 0.6419, 0.2333], ["H", 0.605, 0.9864, 0.2294], ["H", 0.431, 0.2394, 0.2216], ["H", 0.3406, 0.0814, 0.2068], ["H", 0.1686, 0.3671, 0.9213], ["H", 0.8443, 0.5334, 0.9131], ["H", 0.4561, 0.6068, 0.8978], ["H", 0.0988, 0.1538, 0.8835]]}, "definitions": "The barrier for holes is the channel's valence edge less the insulator's, and that for electrons is the insulator's conduction edge less the channel's. By our own rule, the glass's valence edge passes over one filled level for every 20 anions, which in oxides usually puts it 0.2 to 0.7 eV under the highest, and with nitrogen can put it further. Its conduction edge passes over up to as many empty levels that are spread over fewer than ten atoms.", "run_times": ["r²SCAN and HSE06 on the channel in our DFT code, 2 runs (3 to 12 atoms): 10 to 58 s each on 16 vCPUs (AMD EPYC).", "melt, quench and vibrations of the glass with PET-MAD, 6 runs (100 atoms): 880 to 1,924 s each on 4 vCPUs (AMD EPYC, Intel Xeon).", "r²SCAN relaxation of the glass in our DFT code, 6 runs (100 atoms): 159 to 1,098 s each on 16 vCPUs (AMD EPYC).", "levels of the glass in our DFT code, once with HSE06 and twice with dielectric-dependent PBE0, 6 runs (100 atoms): 478 to 856 s each on 16 vCPUs (AMD EPYC, Intel Xeon).", "melt and quench of the film with PET-MAD, 16 runs (130 atoms): 857 to 2,210 s each on 4 vCPUs (AMD EPYC, Intel Xeon).", "relaxation of the sheet on the film with PET-MAD and D3, 16 runs (166 atoms): 291 to 896 s each on 4 vCPUs (AMD EPYC, Intel Xeon).", "r²SCAN+rVV10 relaxation of the stack in our DFT code, 16 runs (166 atoms): 149 to 264 s each on 16 vCPUs (AMD EPYC, Intel Xeon)."]}